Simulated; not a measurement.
{"material": "amorphous SiO₂/largely crystalline HfO₂ with an oxide layer of 75% Ti and 25% Ce", "family": "dipole layers between amorphous silica and largely crystalline hafnia", "design": {"dopant": "Ti", "codopant": "Ce", "share": 25}, "added_cations_1e14_per_cm2": {"Ce": 1.81, "Ti": 5.44}, "method": "Learned potentials made this structure. NEP89 quenched the two films, and PET-MAD relaxed them, and then, with every mass set to 25 u, melted the middle of the stack at 5000 K, held it at 3200 K for 4.5 ps, cooled it to 1400 K in 9 ps and then to 100 K, and relaxed it. r²SCAN at 500 eV (PAW, Γ point, dipole correction) then relaxed it for up to 12 steps, towards 0.12 eV/Å. Atoms tagged 0 stayed where the potentials put them, and those tagged 2 moved as one body. The undoped stacks' and crystalline oxides' values were calculated beforehand in the DFT code, with the same PAW files. A threshold shift is the vacuum step of a blank, which is the same stack with a layer of HfO₂, less this stack's.", "check_against_measurements": "This method missed its check: for six elements, differences between mean shifts were 0.32 V off, where 0.25 was allowed and predicting no change gives 0.44. That supports a large change's direction, and not its size. The other quantities are unchecked. No measured shift was compared for Ce. Measured with Ti alone, in other stacks: about +0.25 V for 1 nm of its oxide (Maeng et al., Applied Physics Letters 96, 082905, 2010).", "limits": "There is no silicon channel, gate metal or fixed charge, and the layer was put at the interface by hand. The potentials have no explicit long-range electrostatics. PET-MAD's energies favour large dipoles more than r²SCAN's do, so it probably exaggerates differences between layers. The slab's free faces can set its gap. The melt's height is fixed by an assumed volume for each oxide, which the added thickness mostly repeats.", "note": "This is one small glass. Its step scatters from glass to glass by 0.6 to 1.2 V, depending on the layer, so only the mean of many is a prediction. A state's shares are as the DFT code divides it among the atoms, and another division would give other shares.", "zero_of_the_shifts": "The blank only adds HfO₂ to HfO₂, which should shift nothing, yet its vacuum step lies 0.26 ± 0.05 V from that of the stack with no layer, for an unknown cause. So the zero of these shifts is unsure by about that much, and those from the blank were mostly more negative than the measured ones.", "threshold_shift_of_all_cells_V": {"mean": -0.278, "standard_error": 0.061, "cells": 122, "mean_from_the_stack_with_no_layer": -0.015}, "r2SCAN": {"vacuum_step_hafnia_less_silica_eV": -0.74, "slab_gap_eV": 1.385, "highest_filled_state_shares": {"O": 0.95, "Si": 0.0, "Hf": 0.05, "Ti": 0.0, "Ce": 0.0}, "lowest_empty_state_shares": {"O": 0.04, "Si": 0.0, "Hf": 0.0, "Ti": 0.0, "Ce": 0.95}, "threshold_shift_V": -0.785, "largest_force_left_eV_per_angstrom": 0.099, "dopants": {"Ce": {"effective_coordination_number": 4.67, "oxygen_bond_angstrom": 2.239, "share_of_its_oxygens_on_Si": 0.4, "share_of_its_oxygens_on_Hf": 0.4}, "Ti": {"effective_coordination_number": 4.66, "oxygen_bond_angstrom": 1.881, "share_of_its_oxygens_on_Si": 0.12, "share_of_its_oxygens_on_Hf": 0.68}}, "Si_O_Si_bridges": 43, "oxygens_on_one_Si": 10, "O_O_bonds": 0}, "structure_from_the_learned_potentials": {"cell_angstrom": [10.5, 10.5, 29.0], "elements": "O Si Si O O O Si O O O O Si O Si Si O Si Si O O O Si Si O O O O O O O O O Si O O O Si Si O O O Si O O O O Si O Si O Si O O O O Si O O Si Si O O Si Si O O Si O Si O O O Hf O O Hf O O Hf O O O Hf Hf Hf O O Hf O O Hf O O Hf O O O Hf O O O O O O Hf Hf O O O O O O O O O O O Hf Hf O O O O O O Hf Hf O O Hf O O Hf Hf Hf O O O O Hf O Hf Hf Hf O O O O O O O O O Ti O O Ce Ti Ce O Ti O Ti Ti O Ti O O", "tags": "110111100111101011111011101101111001010000000011000001100111110010010000122122112221122122111222111111122111211212221221112122122211222221111221111111111111111111111111", "positions_angstrom": [[1.347, 2.418, 9.563], [1.794, 8.022, 9.309], [0.545, 3.571, 8.79], [0.981, 2.281, 12.298], [10.494, 4.543, 9.994], [0.555, 3.728, 19.591], [7.148, 0.195, 16.294], [4.433, 6.752, 5.203], [5.133, 9.379, 5.699], [5.717, 9.414, 10.071], [4.86, 5.543, 9.439], [9.427, 5.447, 10.793], [9.678, 9.056, 12.597], [8.955, 9.348, 6.84], [5.609, 1.51, 11.994], [5.259, 4.156, 5.259], [9.715, 8.21, 11.212], [5.646, 9.307, 11.688], [1.725, 8.998, 12.811], [5.191, 1.443, 10.395], [6.801, 2.609, 12.272], [8.358, 6.497, 8.094], [2.69, 9.525, 11.565], [5.874, 4.965, 12.409], [4.461, 1.928, 13.054], [4.256, 7.725, 7.641], [8.734, 6.379, 9.639], [8.51, 4.535, 11.751], [6.817, 6.023, 8.017], [4.133, 9.624, 12.24], [6.104, 7.846, 12.112], [6.404, 0.105, 12.313], [5.944, 0.369, 9.394], [9.848, 2.943, 7.816], [9.446, 10.3, 8.054], [3.866, 1.819, 15.797], [4.066, 5.213, 5.637], [0.928, 1.539, 10.882], [5.896, 3.523, 7.67], [5.955, 1.586, 5.744], [10.474, 4.151, 5.527], [6.244, 3.152, 6.124], [1.408, 8.662, 7.877], [2.59, 8.597, 5.636], [10.284, 9.016, 5.914], [8.441, 7.936, 7.414], [6.968, 4.089, 11.615], [10.0, 0.842, 10.473], [6.064, 0.06, 6.358], [7.864, 3.404, 5.937], [1.165, 8.214, 6.344], [2.559, 4.74, 5.19], [1.379, 4.453, 7.693], [7.515, 0.769, 9.448], [2.071, 0.395, 11.037], [1.242, 4.994, 6.141], [0.971, 6.608, 6.173], [2.402, 6.535, 9.091], [0.328, 9.355, 13.655], [8.934, 0.006, 9.587], [2.777, 10.123, 14.949], [6.824, 4.033, 9.996], [9.262, 3.897, 6.602], [3.867, 6.323, 8.43], [2.953, 8.675, 10.223], [5.434, 0.229, 7.858], [4.122, 8.143, 6.043], [0.522, 8.218, 10.257], [6.134, 4.733, 8.731], [9.126, 5.378, 7.243], [7.634, 10.082, 6.201], [3.843, 5.244, 7.236], [2.049, 10.303, 19.642], [5.616, 7.659, 21.994], [5.615, 10.382, 21.8], [2.599, 7.948, 14.87], [9.116, 7.658, 21.992], [7.368, 5.172, 23.755], [10.362, 10.267, 16.427], [7.255, 6.228, 20.064], [9.118, 10.382, 21.801], [0.365, 2.732, 23.805], [9.116, 3.879, 23.382], [9.233, 4.775, 19.661], [7.492, 2.221, 18.355], [3.865, 5.173, 23.755], [9.114, 2.408, 21.992], [3.967, 7.464, 18.378], [3.865, 7.981, 23.807], [7.365, 2.731, 23.81], [9.096, 10.139, 19.751], [0.244, 1.059, 20.112], [2.144, 6.248, 15.764], [9.117, 9.128, 23.384], [0.366, 7.981, 23.806], [0.366, 10.423, 23.757], [9.323, 6.266, 18.363], [2.184, 4.965, 19.653], [3.756, 8.394, 16.506], [5.731, 8.394, 18.418], [5.231, 5.794, 17.923], [7.435, 9.027, 20.07], [1.776, 3.641, 14.86], [0.365, 5.173, 23.755], [2.116, 3.878, 23.381], [7.598, 7.55, 18.557], [3.955, 6.215, 20.124], [7.383, 1.096, 20.109], [7.366, 10.421, 23.757], [3.97, 1.047, 20.184], [0.586, 1.623, 16.563], [9.117, 5.132, 21.797], [3.822, 3.648, 20.004], [2.116, 10.381, 21.8], [5.616, 5.133, 21.799], [5.616, 2.408, 21.994], [0.208, 0.317, 14.32], [5.616, 3.879, 23.382], [7.365, 6.544, 22.281], [2.087, 6.594, 18.345], [9.222, 8.783, 18.127], [0.386, 8.985, 20.147], [2.116, 2.407, 21.992], [9.187, 3.346, 18.099], [3.866, 2.732, 23.808], [3.865, 1.292, 22.283], [5.591, 4.727, 19.674], [7.366, 7.98, 23.809], [2.115, 5.132, 21.799], [2.116, 9.128, 23.382], [5.803, 10.332, 15.45], [3.618, 8.978, 19.685], [0.365, 6.543, 22.281], [5.617, 9.129, 23.384], [0.364, 1.293, 22.282], [2.115, 7.659, 21.99], [3.866, 10.422, 23.758], [7.356, 6.897, 16.72], [4.46, 4.61, 15.479], [0.364, 7.622, 18.689], [9.79, 6.681, 11.783], [7.365, 1.293, 22.283], [3.865, 6.544, 22.281], [5.621, 10.083, 19.575], [5.546, 2.962, 18.23], [2.068, 1.56, 18.572], [1.255, 9.425, 17.793], [3.478, 7.014, 13.327], [6.877, 0.14, 17.915], [5.761, 6.886, 14.695], [8.476, 9.988, 15.797], [4.324, 0.394, 17.947], [6.992, 4.349, 15.494], [3.779, 2.292, 18.652], [8.651, 9.057, 10.312], [0.439, 6.203, 20.228], [2.061, 1.745, 14.166], [2.73, 4.591, 16.046], [5.68, 2.831, 14.924], [2.682, 3.944, 17.802], [4.129, 10.41, 16.188], [9.33, 0.86, 18.093], [6.128, 5.8, 16.121], [0.226, 2.174, 18.347], [7.398, 3.765, 19.773], [5.205, 6.579, 13.076], [0.547, 8.469, 15.015], [7.267, 1.84, 16.218]]}, "structure_after_r2SCAN": {"cell_angstrom": [10.5, 10.5, 29.0], "elements": "O Si Si O O O Si O O O O Si O Si Si O Si Si O O O Si Si O O O O O O O O O Si O O O Si Si O O O Si O O O O Si O Si O Si O O O O Si O O Si Si O O Si Si O O Si O Si O O O Hf O O Hf O O Hf O O O Hf Hf Hf O O Hf O O Hf O O Hf O O O Hf O O O O O O Hf Hf O O O O O O O O O O O Hf Hf O O O O O O Hf Hf O O Hf O O Hf Hf Hf O O O O Hf O Hf Hf Hf O O O O O O O O O Ti O O Ce Ti Ce O Ti O Ti Ti O Ti O O", "tags": "110111100111101011111011101101111001010000000011000001100111110010010000122122112221122122111222111111122111211212221221112122122211222221111221111111111111111111111111", "positions_angstrom": [[1.4, 2.428, 9.534], [1.867, 8.096, 9.301], [0.545, 3.571, 8.79], [1.083, 2.475, 12.251], [10.553, 4.574, 9.974], [1.477, 3.856, 19.302], [7.837, 0.413, 15.998], [4.433, 6.752, 5.203], [5.133, 9.379, 5.699], [5.911, 9.354, 9.944], [4.859, 5.525, 9.434], [9.503, 5.493, 10.77], [9.941, 9.066, 12.652], [8.955, 9.348, 6.84], [5.828, 1.398, 11.98], [5.259, 4.156, 5.259], [9.848, 8.26, 11.253], [5.88, 9.197, 11.554], [2.036, 8.913, 12.72], [5.283, 1.364, 10.417], [7.052, 2.494, 12.157], [8.358, 6.497, 8.094], [2.901, 9.598, 11.491], [6.076, 4.804, 12.488], [4.752, 1.864, 13.087], [4.256, 7.725, 7.641], [8.769, 6.402, 9.631], [8.628, 4.538, 11.718], [6.817, 6.023, 8.017], [4.375, 9.562, 12.096], [6.325, 7.709, 11.884], [6.637, -0.015, 12.21], [6.041, 0.356, 9.358], [9.848, 2.943, 7.816], [9.446, 10.3, 8.054], [4.678, 2.051, 15.957], [4.066, 5.213, 5.637], [1.028, 1.612, 10.906], [5.896, 3.523, 7.67], [5.955, 1.586, 5.744], [10.474, 4.151, 5.527], [6.244, 3.152, 6.124], [1.408, 8.662, 7.877], [2.59, 8.597, 5.636], [10.284, 9.016, 5.914], [8.441, 7.936, 7.414], [7.125, 4.008, 11.562], [10.13, 0.848, 10.478], [6.064, 0.06, 6.358], [7.864, 3.404, 5.937], [1.165, 8.214, 6.344], [2.559, 4.74, 5.19], [1.379, 4.453, 7.693], [7.602, 0.812, 9.444], [2.23, 0.536, 11.252], [1.242, 4.994, 6.141], [0.971, 6.608, 6.173], [2.448, 6.59, 9.162], [0.692, 9.359, 13.583], [9.02, 0.036, 9.607], [3.331, 10.31, 14.818], [6.884, 4.037, 9.966], [9.262, 3.897, 6.602], [3.867, 6.323, 8.43], [3.036, 8.914, 10.044], [5.434, 0.229, 7.858], [4.122, 8.143, 6.043], [0.641, 8.292, 10.295], [6.134, 4.733, 8.731], [9.126, 5.378, 7.243], [7.634, 10.082, 6.201], [3.843, 5.244, 7.236], [3.083, 10.442, 19.281], [6.597, 7.766, 21.681], [6.596, 10.489, 21.487], [3.113, 8.141, 14.828], [10.096, 7.766, 21.679], [8.348, 5.28, 23.442], [11.057, 10.359, 16.257], [8.248, 6.352, 19.746], [10.099, 10.489, 21.488], [1.346, 2.839, 23.492], [10.096, 3.987, 23.069], [10.159, 4.929, 19.355], [8.399, 2.379, 18.07], [4.846, 5.28, 23.442], [10.095, 2.515, 21.679], [4.948, 7.614, 18.132], [4.846, 8.088, 23.494], [8.346, 2.838, 23.498], [10.066, 10.247, 19.477], [1.196, 1.173, 19.782], [2.555, 6.447, 15.672], [10.098, 9.236, 23.071], [1.347, 8.088, 23.494], [1.347, 10.531, 23.445], [10.274, 6.416, 18.053], [3.119, 5.092, 19.358], [4.519, 8.495, 16.243], [6.694, 8.566, 18.034], [6.249, 5.968, 17.642], [8.386, 9.147, 19.72], [2.575, 3.83, 14.574], [1.346, 5.281, 23.442], [3.097, 3.986, 23.069], [8.534, 7.672, 18.224], [4.949, 6.315, 19.819], [8.358, 1.213, 19.809], [8.346, 10.529, 23.445], [4.979, 1.199, 19.838], [1.424, 1.719, 16.261], [10.098, 5.24, 21.485], [4.734, 3.767, 19.593], [3.097, 10.489, 21.488], [6.597, 5.24, 21.486], [6.597, 2.515, 21.682], [0.72, 0.379, 14.11], [6.597, 3.987, 23.069], [8.346, 6.651, 21.969], [3.084, 6.759, 18.112], [10.163, 8.933, 17.804], [1.367, 9.093, 19.823], [3.097, 2.514, 21.68], [10.112, 3.492, 17.802], [4.847, 2.839, 23.495], [4.846, 1.4, 21.97], [6.514, 4.831, 19.375], [8.347, 8.088, 23.496], [3.096, 5.24, 21.486], [3.097, 9.236, 23.07], [6.463, 10.59, 15.179], [4.618, 9.056, 19.496], [1.346, 6.65, 21.968], [6.598, 9.236, 23.071], [1.345, 1.4, 21.969], [3.096, 7.766, 21.678], [4.846, 10.53, 23.446], [8.376, 7.021, 16.349], [5.152, 4.959, 15.203], [1.329, 7.746, 18.365], [9.885, 6.713, 11.759], [8.346, 1.4, 21.971], [4.846, 6.651, 21.968], [6.549, 10.198, 19.308], [6.474, 3.139, 17.883], [2.965, 1.774, 18.306], [2.164, 9.576, 17.476], [3.98, 7.093, 13.401], [7.543, 0.434, 17.62], [6.552, 7.161, 14.474], [9.137, 10.098, 15.615], [4.892, 0.299, 17.732], [7.694, 4.506, 15.167], [4.685, 2.43, 18.176], [8.758, 9.11, 10.389], [1.383, 6.322, 19.909], [2.408, 1.9, 13.969], [3.408, 4.873, 15.779], [6.285, 3.037, 14.789], [3.507, 4.14, 17.467], [4.783, 10.566, 15.943], [10.167, 1.007, 17.833], [7.033, 6.047, 15.838], [1.132, 2.316, 18.096], [8.329, 3.888, 19.484], [5.641, 6.537, 13.113], [1.012, 8.595, 14.992], [8.068, 2.036, 15.879]]}, "run_times": ["melt and quench of 2 cells with the learned potential PET-MAD, 64 runs (168 atoms): 2,931 to 5,860 s each on 4 vCPUs (AMD EPYC).", "r²SCAN relaxation, 128 runs (168 atoms): 215 to 11,271 s each on 16 vCPUs (AMD EPYC, Intel Xeon).", "HSE06 single point, 4 runs (168 atoms): 455 to 694 s each on 16 vCPUs (AMD EPYC)."]}